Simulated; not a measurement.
{"formula": "LaAg3Al2", "space_group": "Cmmm", "property": "relaxed structure and formation energy", "method": {"name": "r²SCAN", "program": "dft", "known_error": "On alloys and other crystals with few anions or none in our tests, it missed measured formation enthalpies by 0.05 eV per atom and volumes by 1.5% on average. Its competing phases and elements may have used any of our builds. Put on one zero, their energies agreed within 0.13 meV per atom in nine of ten, but about one magnetic run in fifty ended in another state."}, "notes": ["A learned potential took the relaxation's first steps, and DFT finished it. No distortion of lower symmetry was looked for, except any that an order of spins or orbitals brings, so the crystal may be unstable against one.", "The hull is built from a list of measured and predicted phases of these elements, in the same method. Most of those were relaxed by a learned potential and then loosely by DFT, which in a few left the potential's cell as it was.", "In our tests the cohesive energies of 22 transition metals missed by 0.4 eV per atom on average, and a compound carries its elements' errors in proportion.", "The states at the Fermi level are averaged over about 0.1 eV.", "A label such as Ag1 counts that element's sites, in the structure's order.", "The formation energy is relative to double hcp La, fcc Ag and fcc Al.", "The relaxed crystal is itself among the listed phases, one from the Materials Project."], "values": {"formation_energy_eV_per_atom": -0.359, "energy_above_hull_meV_per_atom": 0, "cohesive_energy_eV_per_atom": 3.65, "band_gap_eV": 0.0, "states_at_fermi_level_per_eV_per_atom": 0.4, "unenhanced_sommerfeld_coefficient_mJ_per_K2_per_mol_of_atoms": 0.95, "density_g_per_cm3": 7.09, "volume_Å3_per_atom": 20.16, "magnetic_order": "none", "dimensions_of_bonding": 3, "is_polar": false, "nearest_neighbours_Å": {"Ag–Al": 2.73, "La–Ag": 3.16}, "neighbours": {"La": "10 Ag (2 at 3.16, 4 at 3.25 and 4 at 3.55 Å) and 8 Al at 3.60 Å", "Ag1": "4 Al at 2.81 Å, 4 Ag at 2.84 Å and 4 La at 3.55 Å [distorted icosahedron]", "Ag2": "4 Al at 2.73 Å, 5 Ag (2 at 2.84, 2 at 3.09 and 1 at 3.47 Å) and 3 La (1 at 3.16 and 2 at 3.25 Å)", "Al": "6 Ag (4 at 2.73 and 2 at 2.81 Å), 2 Al at 2.75 Å and 4 La at 3.60 Å [icosahedron]"}, "lowest_mixture_of_other_formulas": [{"formula": "La2Ag5Al5", "space_group": "Pmmm", "share_of_atoms": 0.8, "formation_energy_eV_per_atom": -0.394, "structure_is_from": "Alexandria"}, {"formula": "La14Ag51", "space_group": "P-6", "share_of_atoms": 0.155, "formation_energy_eV_per_atom": -0.253, "structure_is_from": "the Materials Project"}, {"formula": "Ag", "share_of_atoms": 0.045}], "energy_above_that_mixture_meV_per_atom": -4}, "measured": ["Measured on LaAl2Ag3 (P6/mmm): volume 20.21 Å³/atom (diffraction)."], "structure": {"cell": {"a": 5.495, "b": 9.785, "c": 4.499}, "sites": [["La", "2a", 0, 0, 0], ["Ag", "2c", 0.5, 0, 0.5], ["Ag", "4i", 0, 0.3225, 0], ["Al", "4f", 0.25, 0.25, 0.5]], "relaxed_in": "r²SCAN", "before_relaxation": {"source": "a calculated one from the Materials Project", "space_group": "Cmmm", "cell": {"a": 5.458, "b": 9.822, "c": 4.504}, "sites": [["La", "2a", 0, 0, 0], ["Ag", "2c", 0.5, 0, 0.5], ["Ag", "4i", 0, 0.322, 0], ["Al", "4f", 0.25, 0.25, 0.5]]}}, "notes_on_the_results": {"notes": ["Learned potentials relaxed some other structures of this formula and put them higher, and DFT didn't calculate them. The nearest is in space group P6/mmm, and is estimated to lie about 75 meV per atom higher.", "No lower state came from starting with parallel or opposed spins."]}, "run_times": {"relaxation_and_ground_state": ["The learned potential PET-MAD, first guess at the structure, which DFT may not use (6 atoms): 12 s on 4 vCPUs (AMD EPYC).", "r²SCAN single point, 8 runs: from 8 s (6 atoms, 256 k-points, light settings) to 21 s (12 atoms, 128 k-points, spin-polarised, light settings) on 4 vCPUs (AMD EPYC), summing to 1.8 min.", "r²SCAN single point, 2 runs (12 atoms, 128 k-points, spin-polarised, light settings): 8 to 11 s each on 16 vCPUs (AMD EPYC).", "r²SCAN relaxation (6 atoms, 336 k-points, 5 steps): 12 s on 4 vCPUs (AMD EPYC).", "r²SCAN relaxation (6 atoms, 768 k-points, 4 steps): 9 s on 16 vCPUs (AMD EPYC).", "r²SCAN single point with band energies (6 atoms, 360 k-points, bands at 311 k-points): 8 s on 16 vCPUs (AMD EPYC).", "Together these used 18 vCPU-minutes."]}}